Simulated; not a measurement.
{"formula": "SrP5", "space_group": "P2_1/m", "property": "relaxed structure and formation energy", "method": {"name": "r²SCAN", "program": "dft", "known_error": "On compounds other than oxides and halides in our tests, it missed measured formation enthalpies by 0.06 eV per atom and volumes by 1.6% on average. Its competing phases and elements may have used any of our builds. Put on one zero, their energies agreed within 0.13 meV per atom in nine of ten, but about one magnetic run in fifty ended in another state."}, "notes": ["A learned potential took the relaxation's first steps, and DFT finished it. No distortion of lower symmetry was looked for, except any that an order of spins or orbitals brings, so the crystal may be unstable against one.", "The hull is built from a list of measured and predicted phases of these elements, in the same method. Most of those were relaxed by a learned potential and then loosely by DFT, which in a few left the potential's cell as it was.", "The states at the Fermi level are averaged over about 0.1 eV.", "A label such as P1 counts that element's sites, in the structure's order.", "The formation energy is relative to fcc Sr (ferromagnetic in r²SCAN, unlike the real metal; the moments lower that metal by about 8 meV per Sr atom) and black P (measured enthalpies usually start from red P or else from white P, which lies higher)."], "structure": {"cell": {"a": 5.131, "b": 9.71, "c": 5.655, "beta": 104.8}, "sites": [["Sr", "2e", 0.0599, 0.25, 0.3755], ["P", "2e", 0.2995, 0.25, 0.9275], ["P", "4f", 0.3258, 0.5557, 0.4043], ["P", "4f", 0.387, 0.5919, 0.0356]], "relaxed_in": "r²SCAN", "before_relaxation": {"source": "a calculated one from the Alexandria database", "space_group": "P2_1/m", "cell": {"a": 5.173, "b": 9.707, "c": 5.661, "beta": 104.62}, "sites": [["Sr", "2e", 0.0585, 0.25, 0.3738], ["P", "2e", 0.2946, 0.25, 0.925], ["P", "4f", 0.3256, 0.5554, 0.4044], ["P", "4f", 0.3892, 0.5932, 0.0352]]}}, "values": {"formation_energy_eV_per_atom": -0.487, "energy_above_hull_meV_per_atom": 58, "cohesive_energy_eV_per_atom": 3.61, "band_gap_eV": 0.0, "states_at_fermi_level_per_eV_per_atom": 0.36, "unenhanced_sommerfeld_coefficient_mJ_per_K2_per_mol_of_atoms": 0.85, "density_g_per_cm3": 2.96, "volume_Å3_per_atom": 22.7, "magnetic_order": "none", "dimensions_of_bonding": 3, "is_polar": false, "nearest_neighbours_Å": {"P–P": 2.13, "Sr–P": 3.05}, "neighbours": {"Sr": "10 P at 3.05 to 3.61 Å [3 more P at 4.07 to 4.08 Å]", "P1": "2 P at 2.19 Å (89° apart) and 2 Sr at 3.05 and 3.09 Å", "P2": "2 P at 2.13 and 2.21 Å (105° apart) and 3 Sr (1 at 3.21, 1 at 3.25 and 1 at 3.61 Å)", "P3": "3 P (1 at 2.19, 1 at 2.21 and 1 at 2.22 Å) and 1 Sr at 3.21 Å"}, "lowest_mixture_of_other_formulas": [{"formula": "SrP7", "space_group": "P2_1/c", "share_of_atoms": 0.667, "formation_energy_eV_per_atom": -0.425, "structure_is_by_analogy": true}, {"formula": "SrP3", "space_group": "C2/m", "share_of_atoms": 0.333, "formation_energy_eV_per_atom": -0.784, "structure_is_from": "the Materials Project"}], "energy_above_that_mixture_meV_per_atom": 58}, "notes_on_the_results": {"notes": ["Through its 10 P, Sr shares edges with 6 Sr, and corners with 2 Sr.", "Another structure of this formula, one built by analogy with a form of YbP₅, in space group P2_1, lies 3 meV per atom below the crystal, which counts as a tie, and its volume is about 2% larger.", "No lower state came from starting with parallel or opposed spins."]}, "run_times": {"relaxation_and_ground_state": ["The learned potential PET-MAD, first guess at the structure, which DFT may not use (12 atoms): 10 s on 4 vCPUs (AMD EPYC).", "r²SCAN single point, 4 runs (12 atoms): from 9 s (120 k-points, light settings) to 21 s (126 k-points, light settings) on 4 vCPUs, summing to 58 s.", "r²SCAN single point, 8 runs: from 8 s (12 atoms, 324 k-points) to 14 s (12 atoms, 126 k-points, spin-polarised, light settings) on 16 vCPUs (AMD EPYC), summing to 83 s.", "r²SCAN relaxation (12 atoms, 140 k-points, 8 steps): 15 s on 16 vCPUs (AMD EPYC).", "r²SCAN single point with band energies (12 atoms, 168 k-points, bands at 273 k-points): 11 s on 16 vCPUs (AMD EPYC).", "Together these used 34 vCPU-minutes."]}}